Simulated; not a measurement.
{"formula": "Ca2PtAu3Al4", "space_group": "P-4m2", "property": "electric field gradients and quadrupole couplings", "method": {"name": "r²SCAN", "program": "dft", "known_error": "These runs use's own PAW data, which differ from the ground state's."}, "notes": ["The gradients are for atoms at rest. Vzz is the tensor's principal value of largest size. A coupling is the size of eQVzz/h, for the isotope's tabulated quadrupole moment Q (Stone, IAEA, INDC(NDS)-0833, 2021). A site's number counts its element's sites in the structure's order.", "Spin–orbit coupling is left out, which can move the gradients at and beside Pt and Au. In our tests it moved some heavy elements' by next to nothing, and Bi's in Bi₂Se₃ by over half.", "At Ca, Pt, Al1, Al2 and Al3, a coarser mesh of k-points may change the gradient by up to a quarter, or by 0.04 × 10²¹ V/m² where it is small.", "We haven't compared a gradient at Pt with measurement, so the known error doesn't cover it."], "caution": "Some of these results are doubtful; see the notes after them.", "values": {"sites": {"Ca": {"Vzz_1e21_V_per_m2": 0.77, "asymmetry": 0.27, "isotope": "43Ca", "quadrupole_coupling_size_MHz": 0.764, "highest_NQR_line_MHz": 0.163}, "Pt": {"Vzz_1e21_V_per_m2": 5.56, "asymmetry": 0.0}, "Au1": {"Vzz_1e21_V_per_m2": 10.2, "asymmetry": 0.0, "Vzz_axis": "along c", "isotope": "197Au", "quadrupole_coupling_size_MHz": 135, "highest_NQR_line_MHz": 67.6}, "Au2": {"Vzz_1e21_V_per_m2": -1.31, "asymmetry": 0.9, "Vzz_axis": "along c (towards a neighbouring Al)", "isotope": "197Au", "quadrupole_coupling_size_MHz": 17.3, "highest_NQR_line_MHz": 9.75}, "Al1": {"Vzz_1e21_V_per_m2": -0.51, "asymmetry": 0.0, "isotope": "27Al", "quadrupole_coupling_size_MHz": 1.82, "highest_NQR_line_MHz": 0.547}, "Al2": {"Vzz_1e21_V_per_m2": -0.51, "asymmetry": 0.0, "isotope": "27Al", "quadrupole_coupling_size_MHz": 1.81, "highest_NQR_line_MHz": 0.544}, "Al3": {"Vzz_1e21_V_per_m2": 0.79, "asymmetry": 0.3, "isotope": "27Al", "quadrupole_coupling_size_MHz": 2.79, "highest_NQR_line_MHz": 0.823}}}, "structure": {"cell": {"a": 4.34, "c": 10.49}, "sites": [["Ca", "2g", 0, 0.5, 0.2449], ["Pt", "1a", 0, 0, 0], ["Au", "1b", 0.5, 0.5, 0], ["Au", "2g", 0, 0.5, 0.6367], ["Al", "1c", 0.5, 0.5, 0.5], ["Al", "1d", 0, 0, 0.5], ["Al", "2g", 0, 0.5, 0.8775]], "relaxed_in": "r²SCAN", "starting_structure": "a calculated one from the Alexandria database"}, "ground_state": {"method": "r²SCAN", "program": "dft", "energy_above_hull_meV_per_atom": 47, "magnetic_order": "none"}, "notes_on_the_results": {"notes": ["At Au1, a coarser mesh of k-points changes the gradient by 7%.", "At Au2, a coarser mesh of k-points changes the gradient by 9%.", "By Löwdin's projections in the DFT code, Au1's d orbitals hold 9.59 electrons, and dxy + dx²−y² − (dxz + dyz)/2 − dz² is −0.01, with z along the axis of Vzz; Au2's d orbitals hold 9.57 electrons, and dxy + dx²−y² − (dxz + dyz)/2 − dz² is 0.00, with z along the axis of Vzz. These counts move charge from anions to cations, so they compare only between sites with like neighbours, and to about 0.03 electron. A positive imbalance makes Vzz more positive, but uneven p orbitals, which aren't counted, often outweigh it.", "The gradient at Pt is what is left of large parts that cancel.", "The gradient at Au1 and Au2 is less sure than the known error says. Those of linear gold(I) were 11 to 38% too small, and those of square-planar gold(III) up to 1.9 mm/s off, most of all where the measured one is near zero.", "Where the asymmetry is near 1, Vzz's sign and axis say little."]}, "run_times": {"this_property": ["r²SCAN single point with electric field gradients (10 atoms, 1,960 k-points): 2.2 min on 4 vCPUs (Intel Xeon).", "r²SCAN single point with electric field gradients on a coarser k-mesh as a check (10 atoms, 968 k-points): 60 s on 4 vCPUs (Intel Xeon).", "r²SCAN single point (10 atoms, 432 k-points): 29 s on 4 vCPUs (AMD EPYC).", "Together these used 15 vCPU-minutes."]}}